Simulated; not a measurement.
{"formula": "BS", "space_group": "R-3m", "property": "point defect", "of": {"defect": "As on S's site"}, "method": {"name": "HSE06 supercell at one k-point, with the atoms held where r²SCAN+rVV10 left them after a search in PBEsol, and corrected for its size", "program": "VASP 6.6.1, with our DFT code for the band gap and the permittivities, and pydefect 0.10.1 for the correction", "known_error": "Only two deep acceptors' levels were checked, which were 0.06 and 0.13 eV deeper than measured."}, "notes": ["Charges from +1 to −1 were calculated, in a supercell of 64 atoms whose images lie 9.8 Å apart. There, at one mean-value k-point, away from Γ, VASP relaxed seven defect structures with PBEsol, and then, with r²SCAN+rVV10, the best at each charge that the defect held. A relaxation stops, often at its first step in the second functional, once it is predicted to gain under 4 meV more in the first or 8 meV in the second, and that gain is counted. One that runs out of steps may have up to 50 meV left. The size correction (after Kumagai and Oba) uses a static permittivity of 4.0 to 7.6 by axis.", "Only the nearest neighbours are listed, so longer bonds may be left out.", "The remaining notes are on the crystal's structure and ground state.", "The gap in r²SCAN+rVV10 is typically 20 to 30% too narrow, by our tests."], "caution": "Some of these results are doubtful; see the notes after them.", "values": {"host_band_gap_eV": 2.96, "stable_charges": [0, -1], "transition_levels": [{"charges": "0/-1", "above_valence_band_eV": null, "below_conduction_band_eV": null}]}, "structure": {"cell": {"a": 3.05, "c": 20.446}, "sites": [["B", "6c", 0, 0, 0.0415], ["S", "6c", 0, 0, 0.251]], "relaxed_in": "r²SCAN+rVV10", "starting_structure": "a calculated one from the Open Quantum Materials Database"}, "ground_state": {"method": "r²SCAN+rVV10", "program": "our DFT code", "energy_above_hull_meV_per_atom": 0, "magnetic_order": "none"}, "notes_on_the_results": {"notes": ["VASP then ran HSE06 on three of the defect's structures and on the perfect cell, with the atoms held. Those are the states that were stable in r²SCAN or might become so, and the hybrid hasn't tested any other charge. The valence-band top is the perfect cell's highest level, moved by r²SCAN's step from its k-point to the true top, and the gap of 3.0 eV is HSE06's by our DFT code.", "A carrier that is widely spread in r²SCAN isn't shown to be localised in the hybrid. In so small a cell its exchange with itself and the size correction then make its level too deep, so that isn't settled. In our tests such acceptors came out 0.15 to 0.35 eV deeper than measured.", "As the Fermi level rises through the gap, the defect's charge goes from 0 to −1. (0/−1) isn't settled, and came out 0.72 eV above the valence-band top and 2.24 eV below the conduction-band bottom. No positive state was found to be stable in the gap (though the crossing (+1/0) lies only 0.10 eV inside the valence band).", "Counting from the valence-band top, the study from r²SCAN+rVV10's energies, in the same gap, has (0/−1) at 0.36 eV. Not all of that study's levels are settled.", "At a charge of −1, it has 3 B at 2.07 Å, where S had 3 B at 1.95 Å. At a charge of 0, with one unpaired electron and 34% of the atoms' spin on one As, it has 3 B at 2.04 Å, where S had 3 B at 1.95 Å.", "At a charge of 0, HSE06 leaves a force of 0.8 eV/Å, net of any in the perfect cell, on an atom, so that state might gain up to some tenths of an eV by relaxing.", "HSE06 often makes so wide a gap too narrow, by a few tenths of an eV or, in the widest, by over 2 eV, so levels may lie further from one edge or both than is given, and one just inside the true gap may be missed."]}, "run_times": {"this_property": ["Our DFT code, r²SCAN single point, 2 runs (4 atoms): 2 s (200 k-points) and 3 s (722 k-points) on 4 vCPUs (Intel Xeon 6975P-C).", "Our DFT code, r²SCAN single point with band energies, 3 runs (4 atoms): from 5 s (200 k-points, bands at 34 k-points) to 12 s (200 k-points, bands at 105 k-points) on 4 vCPUs, summing to 22 s.", "Our DFT code, HSE06 single point with band energies (4 atoms, 200 k-points, bands at 3 k-points): 14 s on 16 vCPUs (AMD EPYC).", "Our DFT code, r²SCAN DFPT Γ-point phonons, permittivity and Born charges with their ground state (4 atoms, 200 k-points, further k-points of its own for the field's response): 16 s on 4 vCPUs (AMD EPYC).", "pydefect, finite-size charge corrections, 9 runs: 2 to 3 s each on 4 vCPUs (AMD EPYC), summing to 20 s.", "Its runs, timed or not, include those on the perfect crystal, and the semilocal search for the defect's structures."]}}